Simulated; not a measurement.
{"formula": "Mg3RuZn8", "space_group": "P3m1", "property": "Bader charges", "method": {"name": "r²SCAN, with Bader's analysis of the density", "program": "our DFT code", "known_error": "In our tests on over 100 crystals, our DFT code's and VASP's mean charges of an element differed by 0.01 e in the median, and by about 0.3 e at most, in perchlorates, where our DFT code's match a calculation with all the electrons."}, "notes": ["Sites are numbered by element in the order of the structure's list, and are given only where an element's atoms differ by 0.05 e or more.", "A Bader charge is not an oxidation state: in a salt it's usually smaller, and in an alloy it also counts how the atoms share the space.", "Our own script averages the atoms' charges, and gives any maximum of the density on a bond between two like atoms of a non-metal or metalloid to those atoms.", "Electrons between the atoms, as in an electride, count as an atom's unless the density has a maximum there."], "structure": {"cell": {"a": 5.053, "c": 8.117}, "sites": [["Mg", "1a", 0, 0, 0], ["Mg", "1a", 0, 0, 0.3897], ["Mg", "1b", "1/3", "2/3", 0.5384], ["Ru", "1b", "1/3", "2/3", 0.8979], ["Zn", "1c", "2/3", "1/3", 0.4444], ["Zn", "1c", "2/3", "1/3", 0.9485], ["Zn", "3d", 0.4946, 0.5054, 0.1929], ["Zn", "3d", 0.8366, 0.1634, 0.7071]], "relaxed_in": "r²SCAN", "starting_structure": "a calculated one from the Alexandria database"}, "values": {"mean_charges_e": {"Mg": 1.58, "Ru": -0.87, "Zn": -0.48}, "charges_of_unlike_sites_e": {"Mg1": 1.61, "Mg2": 1.54, "Mg3": 1.58, "Zn1": -0.87, "Zn2": -0.15, "Zn3": -0.53, "Zn4": -0.42}, "mean_basin_volumes_Å3": {"Mg": 6.2, "Ru": 22.5, "Zn": 17.3}}, "ground_state": {"method": "r²SCAN", "program": "our DFT code", "energy_above_hull_meV_per_atom": 30, "magnetic_order": "none"}, "run_times": {"this_property": ["Our DFT code, r²SCAN single point with Bader charges (12 atoms, 600 k-points): 47 s on 4 vCPUs (AMD EPYC)."]}}